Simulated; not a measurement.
{"formula": "TlAuPuTe3", "space_group": "Cmcm", "property": "magnetic ground state among collinear orders", "method": {"name": "r²SCAN+rVV10", "program": "dft", "known_error": "On compounds of Ce, Yb and the actinides in our tests, it told rightly whether a magnet has a net moment or is an antiferromagnet in 29 of 41, and gave moments to 30 of 43 that have no magnetic order."}, "notes": ["The moments are spins alone, and a site's is that within a sphere whose radius is about 0.4 of its atom's shortest bond.", "A label such as Te2 counts that element's sites, in the structure's order.", "A partly filled 5f shell has several states in r²SCAN, and a calculation can end in one that is up to 0.1 eV per atom above the lowest, with another gap and another ranking of the magnetic orders.", "The moments on plutonium are the spins alone, without the orbital moment, which opposes the spin and is usually as large or larger. The real moments on plutonium, and their order, may be quite different, or they may vanish. With five 5f electrons plutonium's real moment is about 1 μB at most, and with six it is zero, so a larger spin here doesn't mean a larger real moment.", "The ground state leaves out spin–orbit coupling, which may narrow or close its gap.", "Without spin–orbit coupling, a narrow gap in r²SCAN+rVV10 of a compound of Sb, Te, Hg or Tl can be too wide as well as too narrow."], "caution": "Some of these results are doubtful; see the notes after them.", "values": {"magnetic_order": "antiferromagnetic", "kind_of_order_is_decided_in_this_method": true, "net_moment_μB_per_formula_unit": 0.0, "site_moments_μB": {"Pu": [4.69, -4.69], "Te2": [0.1, -0.1]}}, "structure": {"cell": {"a": 4.327, "b": 15.393, "c": 11.06}, "sites": [["Tl", "4c", 0, 0.2364, 0.25], ["Au", "4c", 0, 0.5303, 0.25], ["Pu", "4a", 0, 0, 0], ["Te", "4c", 0, 0.9148, 0.25], ["Te", "8f", 0, 0.3624, 0.5515]], "relaxed_in": "r²SCAN+rVV10", "starting_structure": "a calculated one from the Alexandria database"}, "ground_state": {"method": "r²SCAN+rVV10", "program": "dft", "energy_above_hull_meV_per_atom": 9}, "notes_on_the_results": {"notes": ["By their coarse meshes of k-points, the list's energies can be several meV off.", "Spins are parallel out to 4.33 Å, and opposed in all of the Pu–Pu pairs at 5.53 Å and in all at 7.02 Å. The spins form alternating (011) layers, 4.5 Å apart.", "This is the lowest state found from nine collinear starts. The list's distances and energies, per Pu, are from rougher runs with fewer k-points, on the structure relaxed from parallel spins. With the two compared states relaxed and with the full k-points, this state lies 8.6 meV per Pu below parallel spins. The order that is lowest in the list ends 11.6 meV per Pu above this one. The list leaves out further states, from +9.8 up.", "Its bands and formation energy have no values with spin–orbit coupling, since the further runs for that didn't find the crystal's gap again, even without the coupling.", "The sizes of their spin moments in μB with the coupling, and in brackets without it, are: Pu 4.45 (4.67)."]}}